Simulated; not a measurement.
{"formula": "C2H2CaO4", "space_group": "P4_32_12", "property": "infrared spectrum", "method": {"name": "r²SCAN+rVV10, from the harmonic vibrations at Γ and the Born charges, with the response to a field in r²SCAN", "program": "dft", "known_error": "In our tests of r²SCAN on 200 measured infrared and Raman lines of 41 crystals, half of the frequencies were within 1.6% and nine in ten within 7%, soft ones worst, but no intensity was compared with a measurement."}, "notes": ["By symmetry, the optical modes are 13A1 + 14B1 + 13B2, seen in Raman spectra alone; 13A2, seen in infrared spectra alone; and 26E, seen in both Raman and infrared spectra.", "Only a few kinds of bond are examined in naming a mode's motion, so it may also stretch others.", "The lines are at their harmonic, transverse frequencies. Stability away from Γ wasn't calculated. Intensities are areas, averaged over directions and for a mole of the formula as it's written. A relative one has the largest as 100, and is null where symmetry forbids the line. Brackets give the direction of the field that is absorbed. Only the main shares of the kinetic energy are given.", "Harmonic stretches of bonds to H lie several per cent above the real ones.", "The remaining notes are on the crystal's structure and ground state.", "The gap in r²SCAN+rVV10 is typically 20 to 30% too narrow, by our tests."], "caution": "Some of these results are doubtful; see the notes after them.", "values": {"infrared_active_lines": 39, "strongest_line_cm-1": 1600, "its_intensity_km_per_mol": 2350, "total_intensity_km_per_mol": 4231, "highest_polar_longitudinal_frequency_cm-1": 2996, "lines": [{"frequency_cm-1": 40, "symmetry": "A2 (∥ c)", "relative_intensity": 1, "raman_active": false, "kinetic_energy": "O 64%, Ca 29%"}, {"frequency_cm-1": 43, "symmetry": "B1", "relative_intensity": null, "raman_active": true, "kinetic_energy": "O 64%, C 18%"}, {"frequency_cm-1": 45, "symmetry": "B2", "relative_intensity": null, "raman_active": true, "kinetic_energy": "O 70%, Ca 22%", "motion": "shifts HCO₂ groups"}, {"frequency_cm-1": 60, "symmetry": "E (⊥ c)", "relative_intensity": 0, "raman_active": true, "kinetic_energy": "O 75%", "motion": "shifts HCO₂ groups"}, {"frequency_cm-1": 64, "symmetry": "B1", "relative_intensity": null, "raman_active": true, "kinetic_energy": "O 52%, Ca 28%, C 17%"}, {"frequency_cm-1": 65, "symmetry": "A1", "relative_intensity": null, "raman_active": true, "kinetic_energy": "Ca 43%, O 37%, C 18%"}, {"frequency_cm-1": 76, "symmetry": "E (⊥ c)", "relative_intensity": 0, "raman_active": true, "kinetic_energy": "O 51%, Ca 37%"}, {"frequency_cm-1": 85, "symmetry": "E (⊥ c)", "relative_intensity": 0, "raman_active": true, "kinetic_energy": "O 94%", "motion": "turns HCO₂ groups"}, {"frequency_cm-1": 93, "symmetry": "B1", "relative_intensity": null, "raman_active": true, "kinetic_energy": "O 77%"}, {"frequency_cm-1": 93, "symmetry": "A2 (∥ c)", "relative_intensity": 0, "raman_active": false, "kinetic_energy": "O 96%", "motion": "turns HCO₂ groups"}, {"frequency_cm-1": 98, "symmetry": "A1", "relative_intensity": null, "raman_active": true, "kinetic_energy": "O 76%, C 19%", "motion": "shifts HCO₂ groups"}, {"frequency_cm-1": 105, "symmetry": "B1", "relative_intensity": null, "raman_active": true, "kinetic_energy": "O 76%, Ca 16%"}, {"frequency_cm-1": 108, "symmetry": "E (⊥ c)", "relative_intensity": 0, "raman_active": true, "kinetic_energy": "O 64%, C 28%", "motion": "shifts HCO₂ groups"}, {"frequency_cm-1": 108, "symmetry": "B2", "relative_intensity": null, "raman_active": true, "kinetic_energy": "O 96%", "motion": "turns HCO₂ groups"}, {"frequency_cm-1": 118, "symmetry": "A2 (∥ c)", "relative_intensity": 1, "raman_active": false, "kinetic_energy": "O 52%, C 30%", "motion": "shifts HCO₂ groups"}, {"frequency_cm-1": 124, "symmetry": "E (⊥ c)", "relative_intensity": 0, "raman_active": true, "kinetic_energy": "O 52%, Ca 22%, C 22%", "motion": "shifts HCO₂ groups"}, {"frequency_cm-1": 127, "symmetry": "B2", "relative_intensity": null, "raman_active": true, "kinetic_energy": "O 78%, C 20%", "motion": "shifts HCO₂ groups"}, {"frequency_cm-1": 132, "symmetry": "E (⊥ c)", "relative_intensity": 0, "raman_active": true, "kinetic_energy": "O 86%", "motion": "turns HCO₂ groups"}, {"frequency_cm-1": 133, "symmetry": "A1", "relative_intensity": null, "raman_active": true, "kinetic_energy": "O 81%", "motion": "turns HCO₂ groups"}, {"frequency_cm-1": 160, "symmetry": "E (⊥ c)", "relative_intensity": 0, "raman_active": true, "kinetic_energy": "O 82%", "motion": "turns HCO₂ groups"}, {"frequency_cm-1": 169, "symmetry": "B2", "relative_intensity": null, "raman_active": true, "kinetic_energy": "O 51%, Ca 23%, C 23%", "motion": "shifts HCO₂ groups"}, {"frequency_cm-1": 171, "symmetry": "E (⊥ c)", "relative_intensity": 1, "raman_active": true, "kinetic_energy": "O 54%, Ca 26%", "motion": "turns HCO₂ groups"}, {"frequency_cm-1": 171, "symmetry": "B1", "relative_intensity": null, "raman_active": true, "kinetic_energy": "O 37%, Ca 32%, C 23%"}, {"frequency_cm-1": 172, "symmetry": "A2 (∥ c)", "relative_intensity": 0, "raman_active": false, "kinetic_energy": "O 53%, Ca 27%, C 16%"}, {"frequency_cm-1": 178, "symmetry": "A1", "relative_intensity": null, "raman_active": true, "kinetic_energy": "O 99%", "motion": "turns HCO₂ groups"}, {"frequency_cm-1": 198, "symmetry": "E (⊥ c)", "relative_intensity": 0, "raman_active": true, "kinetic_energy": "O 55%, C 25%, H 16%"}, {"frequency_cm-1": 204, "symmetry": "A1", "relative_intensity": null, "raman_active": true, "kinetic_energy": "O 67%, C 20%", "motion": "shifts HCO₂ groups"}, {"frequency_cm-1": 209, "symmetry": "B1", "relative_intensity": null, "raman_active": true, "kinetic_energy": "O 33%, H 25%, Ca 23%", "motion": "turns HCO₂ groups"}, {"frequency_cm-1": 224, "symmetry": "A2 (∥ c)", "relative_intensity": 4, "raman_active": false, "kinetic_energy": "O 33%, H 32%, C 27%", "motion": "turns HCO₂ groups"}, {"frequency_cm-1": 235, "symmetry": "B1", "relative_intensity": null, "raman_active": true, "kinetic_energy": "O 52%, Ca 27%"}, {"frequency_cm-1": 242, "symmetry": "E (⊥ c)", "relative_intensity": 3, "raman_active": true, "kinetic_energy": "O 47%, Ca 19%, H 18%", "motion": "turns HCO₂ groups"}, {"frequency_cm-1": 247, "symmetry": "B2", "relative_intensity": null, "raman_active": true, "kinetic_energy": "O 83%", "motion": "turns HCO₂ groups"}, {"frequency_cm-1": 250, "symmetry": "A1", "relative_intensity": null, "raman_active": true, "kinetic_energy": "C 35%, O 34%, H 27%", "motion": "turns HCO₂ groups"}, {"frequency_cm-1": 264, "symmetry": "E (⊥ c)", "relative_intensity": 0, "raman_active": true, "kinetic_energy": "O 42%, C 29%"}, {"frequency_cm-1": 265, "symmetry": "A2 (∥ c)", "relative_intensity": 4, "raman_active": false, "kinetic_energy": "O 51%, Ca 39%"}, {"frequency_cm-1": 284, "symmetry": "E (⊥ c)", "relative_intensity": 0, "raman_active": true, "kinetic_energy": "O 35%, Ca 23%, C 21%", "motion": "turns HCO₂ groups"}, {"frequency_cm-1": 298, "symmetry": "B2", "relative_intensity": null, "raman_active": true, "kinetic_energy": "C 42%, H 38%, O 15%", "motion": "turns HCO₂ groups"}, {"frequency_cm-1": 303, "symmetry": "E (⊥ c)", "relative_intensity": 6, "raman_active": true, "kinetic_energy": "Ca 48%, O 38%"}, {"frequency_cm-1": 306, "symmetry": "A1", "relative_intensity": null, "raman_active": true, "kinetic_energy": "Ca 42%, O 37%, C 15%"}, {"frequency_cm-1": 309, "symmetry": "B1", "relative_intensity": null, "raman_active": true, "kinetic_energy": "Ca 49%, O 40%"}, {"frequency_cm-1": 309, "symmetry": "B2", "relative_intensity": null, "raman_active": true, "kinetic_energy": "Ca 48%, O 36%"}, {"frequency_cm-1": 310, "symmetry": "E (⊥ c)", "relative_intensity": 17, "raman_active": true, "kinetic_energy": "Ca 46%, O 35%"}, {"frequency_cm-1": 310, "symmetry": "A2 (∥ c)", "relative_intensity": 0, "raman_active": false, "kinetic_energy": "Ca 53%, O 31%"}, {"frequency_cm-1": 792, "symmetry": "A1", "relative_intensity": null, "raman_active": true, "kinetic_energy": "O 71%, C 27%", "motion": "bends HCO₂ groups"}, {"frequency_cm-1": 792, "symmetry": "B1", "relative_intensity": null, "raman_active": true, "kinetic_energy": "O 70%, C 27%", "motion": "bends HCO₂ groups"}, {"frequency_cm-1": 794, "symmetry": "E (⊥ c)", "relative_intensity": 0, "raman_active": true, "kinetic_energy": "O 71%, C 27%", "motion": "bends HCO₂ groups"}, {"frequency_cm-1": 795, "symmetry": "A2 (∥ c)", "relative_intensity": 4, "raman_active": false, "kinetic_energy": "O 71%, C 27%", "motion": "bends HCO₂ groups"}, {"frequency_cm-1": 801, "symmetry": "E (⊥ c)", "relative_intensity": 0, "raman_active": true, "kinetic_energy": "O 72%, C 26%", "motion": "bends HCO₂ groups"}, {"frequency_cm-1": 804, "symmetry": "B2", "relative_intensity": null, "raman_active": true, "kinetic_energy": "O 72%, C 25%", "motion": "bends HCO₂ groups"}, {"frequency_cm-1": 1081, "symmetry": "B2", "relative_intensity": null, "raman_active": true, "kinetic_energy": "H 59%, C 35%", "motion": "bends HCO₂ groups"}, {"frequency_cm-1": 1082, "symmetry": "E (⊥ c)", "relative_intensity": 0, "raman_active": true, "kinetic_energy": "H 58%, C 36%", "motion": "bends HCO₂ groups"}, {"frequency_cm-1": 1083, "symmetry": "A2 (∥ c)", "relative_intensity": 0, "raman_active": false, "kinetic_energy": "H 58%, C 37%", "motion": "bends HCO₂ groups"}, {"frequency_cm-1": 1085, "symmetry": "B1", "relative_intensity": null, "raman_active": true, "kinetic_energy": "H 57%, C 37%", "motion": "bends HCO₂ groups"}, {"frequency_cm-1": 1085, "symmetry": "E (⊥ c)", "relative_intensity": 0, "raman_active": true, "kinetic_energy": "H 58%, C 36%", "motion": "bends HCO₂ groups"}, {"frequency_cm-1": 1085, "symmetry": "A1", "relative_intensity": null, "raman_active": true, "kinetic_energy": "H 59%, C 36%", "motion": "bends HCO₂ groups"}, {"frequency_cm-1": 1365, "symmetry": "B1", "relative_intensity": null, "raman_active": true, "kinetic_energy": "H 69%, O 23%", "motion": "bends HCO₂ groups"}, {"frequency_cm-1": 1373, "symmetry": "E (⊥ c)", "relative_intensity": 3, "raman_active": true, "kinetic_energy": "H 73%, O 20%", "motion": "bends HCO₂ groups"}, {"frequency_cm-1": 1378, "symmetry": "A2 (∥ c)", "relative_intensity": 6, "raman_active": false, "kinetic_energy": "H 67%, O 23%", "motion": "bends HCO₂ groups"}, {"frequency_cm-1": 1392, "symmetry": "B2", "relative_intensity": null, "raman_active": true, "kinetic_energy": "H 80%, O 16%", "motion": "bends HCO₂ groups"}, {"frequency_cm-1": 1393, "symmetry": "E (⊥ c)", "relative_intensity": 6, "raman_active": true, "kinetic_energy": "H 82%", "motion": "bends HCO₂ groups"}, {"frequency_cm-1": 1394, "symmetry": "A1", "relative_intensity": null, "raman_active": true, "kinetic_energy": "H 82%", "motion": "bends HCO₂ groups"}, {"frequency_cm-1": 1405, "symmetry": "B1", "relative_intensity": null, "raman_active": true, "kinetic_energy": "O 50%, C 33%, H 17%", "motion": "stretches C–O symmetrically"}, {"frequency_cm-1": 1406, "symmetry": "E (⊥ c)", "relative_intensity": 2, "raman_active": true, "kinetic_energy": "O 51%, C 35%", "motion": "stretches C–O symmetrically"}, {"frequency_cm-1": 1408, "symmetry": "A2 (∥ c)", "relative_intensity": 8, "raman_active": false, "kinetic_energy": "O 44%, C 31%, H 24%", "motion": "stretches C–O symmetrically"}, {"frequency_cm-1": 1409, "symmetry": "B2", "relative_intensity": null, "raman_active": true, "kinetic_energy": "O 52%, C 36%", "motion": "stretches C–O symmetrically"}, {"frequency_cm-1": 1413, "symmetry": "A1", "relative_intensity": null, "raman_active": true, "kinetic_energy": "O 54%, C 36%", "motion": "stretches C–O symmetrically"}, {"frequency_cm-1": 1419, "symmetry": "E (⊥ c)", "relative_intensity": 0, "raman_active": true, "kinetic_energy": "O 52%, C 37%", "motion": "stretches C–O symmetrically"}, {"frequency_cm-1": 1583, "symmetry": "A1", "relative_intensity": null, "raman_active": true, "kinetic_energy": "C 70%, O 25%", "motion": "stretches C–O antisymmetrically"}, {"frequency_cm-1": 1596, "symmetry": "B1", "relative_intensity": null, "raman_active": true, "kinetic_energy": "C 67%, O 23%", "motion": "stretches C–O antisymmetrically"}, {"frequency_cm-1": 1600, "symmetry": "E (⊥ c)", "relative_intensity": 100, "raman_active": true, "kinetic_energy": "C 69%, O 25%", "motion": "stretches C–O antisymmetrically"}, {"frequency_cm-1": 1625, "symmetry": "E (⊥ c)", "relative_intensity": 3, "raman_active": true, "kinetic_energy": "C 68%, O 25%", "motion": "stretches C–O antisymmetrically"}, {"frequency_cm-1": 1635, "symmetry": "A2 (∥ c)", "relative_intensity": 2, "raman_active": false, "kinetic_energy": "C 68%, O 27%", "motion": "stretches C–O antisymmetrically"}, {"frequency_cm-1": 1638, "symmetry": "B2", "relative_intensity": null, "raman_active": true, "kinetic_energy": "C 68%, O 26%", "motion": "stretches C–O antisymmetrically"}, {"frequency_cm-1": 2985, "symmetry": "A2 (∥ c)", "relative_intensity": 4, "raman_active": false, "kinetic_energy": "H 92%", "motion": "stretches C–H"}, {"frequency_cm-1": 2986, "symmetry": "B1", "relative_intensity": null, "raman_active": true, "kinetic_energy": "H 92%", "motion": "stretches C–H"}, {"frequency_cm-1": 2986, "symmetry": "E (⊥ c)", "relative_intensity": 1, "raman_active": true, "kinetic_energy": "H 92%", "motion": "stretches C–H"}, {"frequency_cm-1": 2995, "symmetry": "B2", "relative_intensity": null, "raman_active": true, "kinetic_energy": "H 92%", "motion": "stretches C–H"}, {"frequency_cm-1": 2996, "symmetry": "E (⊥ c)", "relative_intensity": 0, "raman_active": true, "kinetic_energy": "H 92%", "motion": "stretches C–H"}, {"frequency_cm-1": 2996, "symmetry": "A1", "relative_intensity": null, "raman_active": true, "kinetic_energy": "H 92%", "motion": "stretches C–H"}]}, "structure": {"cell": {"a": 6.793, "c": 8.912}, "sites": [["Ca", "4a", 0.211, 0.211, 0], ["H", "8b", 0.1086, 0.6733, 0.1855], ["C", "8b", 0.1806, 0.701, 0.0766], ["O", "8b", 0.0552, 0.2784, 0.245], ["O", "8b", 0.1251, 0.7843, 0.4612]], "relaxed_in": "r²SCAN+rVV10", "starting_structure": "a measured one from the Crystallography Open Database"}, "ground_state": {"method": "r²SCAN+rVV10", "program": "dft", "energy_above_hull_meV_per_atom": 147, "magnetic_order": "none"}, "notes_on_the_results": {"notes": ["The Born charges, as means over directions and each element's atoms, are 2.57 for Ca, 0.01 for H, 1.50 for C and −1.40 for O. A line's dipole needn't follow from the mean Born charges, since their principal values run from 0.28 to 2.94 for C and from −2.57 to −0.65 for O.", "The polar mode at 40 cm⁻¹ is so soft that a small error in the forces would move it far."]}, "run_times": {"this_property": ["r²SCAN+rVV10 finite-difference Γ-point phonons with their ground state (36 atoms, 36 k-points): 1.9 min on 16 vCPUs (AMD EPYC).", "r²SCAN DFPT permittivity and Born charges with their ground state (36 atoms, 36 k-points, further k-points of its own for the field's response): 15 s on 16 vCPUs (AMD EPYC).", "Together these used 34 vCPU-minutes."]}}